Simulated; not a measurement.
{"formula": "Cs2PdAs2", "space_group": "Cmcm", "property": "Bader charges", "method": {"name": "r²SCAN+rVV10, with Bader's analysis of the density", "program": "our DFT code", "known_error": "In our tests on over 100 crystals, our DFT code's and VASP's mean charges of an element differed by 0.01 e in the median, and by about 0.3 e at most, in perchlorates, where our DFT code's match a calculation with all the electrons."}, "notes": ["A Bader charge is not an oxidation state: in a salt it's usually smaller, and in an alloy it also counts how the atoms share the space.", "Our own script averages the atoms' charges, and gives any maximum of the density on a bond between two like atoms of a non-metal or metalloid to those atoms."], "caution": "The crystal's structure or ground state is in some doubt; see the notes after the results.", "structure": {"cell": {"a": 6.997, "b": 14.956, "c": 6.332}, "sites": [["Cs", "4c", 0, 0.2081, 0.25], ["Cs", "4c", 0, 0.5893, 0.25], ["Pd", "4a", 0, 0, 0], ["As", "8g", 0.1714, 0.8979, 0.25]], "relaxed_in": "r²SCAN+rVV10", "starting_structure": "a calculated one from the Materials Project"}, "values": {"mean_charges_e": {"Cs": 0.73, "Pd": -0.28, "As": -0.59}, "mean_basin_volumes_Å3": {"Cs": 38.2, "Pd": 22.4, "As": 33.5}}, "ground_state": {"method": "r²SCAN+rVV10", "program": "our DFT code", "energy_above_hull_meV_per_atom": 0, "magnetic_order": "none"}, "notes_on_the_results": {"notes": ["The remaining notes are on the crystal's structure and ground state.", "At its size, the gap in r²SCAN+rVV10 is typically 20 to 40% too narrow, by our tests, and can be under half the real one."]}, "run_times": {"this_property": ["Our DFT code, r²SCAN+rVV10 single point with Bader charges (10 atoms, 120 k-points): 29 s on 4 vCPUs (AMD EPYC)."]}}